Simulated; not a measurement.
{"material": "monolayer InSe on Ti₃C₂Cl₂", "family": "contacts to monolayer semiconductors", "design": {"channel": "InSe", "contact": "Ti3C2Cl2", "face": null}, "system": "monolayer InSe on Ti₃C₂Cl₂", "channel": "InSe", "contact": "Ti₃C₂Cl₂", "contact_structure": "chlorine-ended MXene", "contact_face": "(0001)", "method": "One unstrained sheet on a slab of the contact, relaxed in r²SCAN+rVV10 by our DFT code, with 0.1 eV of Gaussian smearing, from a structure that the learned potential PET-MAD had chosen and relaxed. The free sheet's HSE06 band edges, with spin–orbit shifts from r²SCAN in VASP, are placed by the electrostatic potential at the sheet's innermost atoms. The values are the cells' weighted mean.", "check_against_measurements": {"summary": "Against published spectra of 18 monolayers on clean conductors (such as those of Bruix et al.), hole barriers were 0.20 eV off (root mean square, and 0.64 at worst), and the change from one channel to another 0.13 eV off, while three monolayer transistors' electron barriers (Xing et al. and Liu et al.) were 0.16 to 0.63 eV under the calculated ones. The change from one contact to another is much less sure: in those spectra it was 0.23 eV off, no better than predicting no change (0.20), and in devices, mostly of thicker flakes that were calculated as one sheet, it was 0.34 eV off against 0.42, a gain that rests on one laboratory's series, with only 5 of 14 large calculated changes measured at half their size or more. One more measured contact gave no result, as its relaxation didn't settle. A later comparison, with one spectrum each of MoSSe, WSSe, PtTe₂, phosphorene, arsenene and PbI₂ (such as that of Sakano et al.), was worse: their hole barriers were 0.38 eV off (0.73 for phosphorene), and a change of channel 0.41 eV, against 0.73 for predicting none. Beyond those, only the dichalcogenides of Mo and W, PtSe₂, InSe and GaSe were compared. The other properties, the metallic compounds and most of the other contacts weren't.", "properties": {"electron barrier": {"bar": "missed, with an error of 0.23 eV in a change of contact in spectra, against 0.20 for predicting no change, though it met the bar in devices and, over all the spectra, for a change of channel", "least_change_taken_as_resolved": "0.45 eV"}, "hole barrier": {"bar": "missed, with an error of 0.23 eV in a change of contact in spectra, against 0.20 for predicting no change, though it met the bar in devices and, over all the spectra, for a change of channel", "least_change_taken_as_resolved": "0.45 eV"}}, "failed": {"a barrier's change between two contacts, against spectra": "an error in a change of 0.23 eV, against a bar of 0.40 and 0.20 for predicting no change, though it beat that against devices"}}, "limits": "This is an ideal, clean and static contact to an undoped sheet, unlike a metal that is evaporated straight onto one. The free sheet's edges are moved rigidly, which leaves out the contact's screening of the gap and the mixing of their states. Barriers read from transistors can be far lower. Only pure Fe, Co and Ni have spin, and no charge density wave is looked for, though a contact's free top layer can relax into one. The sheet can shift one thin slab's work function by up to about 0.3 eV.", "definitions": "The electron barrier is the sheet's conduction edge less the Fermi level, and the hole barrier the Fermi level less its valence edge. The spacing is between the two facing planes of atoms. The work of separation parts the two without letting either relax.", "free_sheet": {"structure": "GaSe type", "lattice_A": [4.007, 4.007], "ionisation_energy_eV": 6.473, "electron_affinity_eV": 4.061}, "values": {"electron_barrier_eV": 0.548, "hole_barrier_eV": 1.864, "work_function_of_slab_underside_eV": 4.551, "vacuum_level_change_on_adding_sheet_eV": 0.068, "rigid_work_of_separation_J_per_m2": 0.217, "spacing_between_outer_planes_A": 3.419}, "cells": [{"contact_thickness": "1 layer", "contact_strains": [0.0036, 0.0036], "area_A2": 166.87, "weight": 1, "values": {"electron_barrier_eV": 0.548, "hole_barrier_eV": 1.864, "work_function_of_slab_underside_eV": 4.551, "vacuum_level_change_on_adding_sheet_eV": 0.068, "rigid_work_of_separation_J_per_m2": 0.217, "spacing_between_outer_planes_A": 3.419}, "largest_force_eV_per_A": 0.008, "structure_from_learned_potential": {"cell_A": [[0.0, 13.881, 0.0], [-12.021, -6.941, 0.0], [0.0, 0.0, 30.768]], "symbols": ["In", "In", "Se", "Se", "In", "In", "Se", "Se", "In", "In", "Se", "Se", "In", "In", "Se", "Se", "In", "In", "Se", "Se", "In", "In", "Se", "Se", "In", "In", "Se", "Se", "In", "In", "Se", "Se", "In", "In", "Se", "Se", "In", "In", "Se", "Se", "In", "In", "Se", "Se", "In", "In", "Se", "Se", "Cl", "Cl", "Cl", "Cl", "Cl", "Cl", "Cl", "Cl", "Cl", "Cl", "Cl", "Cl", "Cl", "Cl", "Cl", "Cl", "Cl", "Cl", "Cl", "Ti", "Ti", "Ti", "Ti", "Ti", "Ti", "Ti", "Ti", "Ti", "Ti", "Ti", "Ti", "Ti", "Ti", "Ti", "Ti", "Ti", "Ti", "Ti", "C", "C", "C", "C", "C", "C", "C", "C", "C", "C", "C", "C", "C", "C", "C", "C", "C", "C", "C", "Ti", "Ti", "Ti", "Ti", "Ti", "Ti", "Ti", "Ti", "Ti", "Ti", "Ti", "Ti", "Ti", "Ti", "Ti", "Ti", "Ti", "Ti", "Ti", "C", "C", "C", "C", "C", "C", "C", "C", "C", "C", "C", "C", "C", "C", "C", "C", "C", "C", "C", "Ti", "Ti", "Ti", "Ti", "Ti", "Ti", "Ti", "Ti", "Ti", "Ti", "Ti", "Ti", "Ti", "Ti", "Ti", "Ti", "Ti", "Ti", "Ti", "Cl", "Cl", "Cl", "Cl", "Cl", "Cl", "Cl", "Cl", "Cl", "Cl", "Cl", "Cl", "Cl", "Cl", "Cl", "Cl", "Cl", "Cl", "Cl"], "positions_A": [[-12.134, 5.444, 22.48], [-12.137, 5.446, 19.683], [-12.132, 7.759, 23.763], [-12.13, 7.767, 18.412], [-8.121, 5.443, 22.481], [-8.112, 5.44, 19.685], [-8.122, 7.758, 23.764], [-8.114, 7.759, 18.411], [-10.126, 8.915, 22.48], [-10.122, 8.919, 19.684], [-10.127, 11.228, 23.768], [-10.126, 11.227, 18.392], [-12.131, 12.38, 22.479], [-12.131, 12.372, 19.68], [-12.133, 14.695, 23.764], [-12.139, 14.688, 18.408], [-6.117, 8.915, 22.48], [-6.109, 8.913, 19.682], [-6.12, 11.227, 23.768], [-6.12, 11.223, 18.392], [-8.123, 12.38, 22.479], [-8.123, 12.372, 19.68], [-8.123, 14.694, 23.765], [-8.122, 14.686, 18.406], [-10.128, 15.849, 22.48], [-10.129, 15.838, 19.684], [-10.128, 18.166, 23.761], [-10.126, 18.163, 18.425], [-2.115, 8.912, 22.48], [-2.119, 8.908, 19.683], [-2.116, 11.227, 23.764], [-2.121, 11.228, 18.409], [-4.12, 12.385, 22.477], [-4.124, 12.386, 19.678], [-4.116, 14.696, 23.768], [-4.117, 14.696, 18.391], [-6.12, 15.851, 22.48], [-6.116, 15.844, 19.682], [-6.117, 18.166, 23.764], [-6.11, 18.159, 18.408], [-2.116, 15.855, 22.48], [-2.12, 15.856, 19.682], [-2.113, 18.167, 23.768], [-2.113, 18.164, 18.392], [-4.114, 19.325, 22.479], [-4.108, 19.323, 19.68], [-4.117, 21.637, 23.768], [-4.115, 21.634, 18.392], [-10.763, -4.027, 15.014], [-7.602, -3.656, 15.016], [-9.492, -1.091, 15.017], [-11.382, 1.468, 15.001], [-6.329, -0.728, 15.018], [-8.229, 1.838, 14.999], [-10.126, 4.384, 14.979], [-3.161, -0.373, 15.014], [-5.069, 2.195, 15.017], [-6.974, 4.754, 15.0], [-8.872, 7.298, 14.995], [-0.002, -0.014, 14.997], [-1.902, 2.55, 15.019], [-3.803, 5.116, 15.021], [-5.706, 7.67, 15.016], [-0.632, 5.479, 15.021], [-2.528, 8.037, 15.015], [-4.429, 10.588, 15.017], [-1.257, 10.952, 14.996], [-0.213, 1.825, 13.312], [-9.072, -4.748, 13.31], [-10.968, -2.191, 13.316], [-0.844, 7.306, 13.313], [-7.804, -1.826, 13.316], [-9.701, 0.732, 13.308], [-11.599, 3.287, 13.299], [-4.64, -1.462, 13.316], [-6.537, 1.097, 13.312], [-8.436, 3.654, 13.3], [-10.336, 6.21, 13.298], [-1.477, 12.783, 13.306], [-3.374, 1.46, 13.316], [-5.273, 4.019, 13.314], [-7.173, 6.576, 13.307], [-2.11, 4.383, 13.319], [-4.009, 6.94, 13.316], [-5.908, 9.497, 13.316], [-2.742, 9.861, 13.311], [-0.423, 3.652, 12.28], [-9.281, -2.922, 12.279], [-11.178, -0.368, 12.278], [-1.057, 9.128, 12.274], [-8.013, -0.002, 12.277], [-9.912, 2.553, 12.268], [-11.813, 5.112, 12.267], [-4.85, 0.363, 12.28], [-6.746, 2.92, 12.274], [-8.646, 5.479, 12.268], [-10.547, -5.844, 12.273], [-1.689, 0.729, 12.276], [-3.585, 3.286, 12.28], [-5.483, 5.844, 12.277], [-7.382, 8.402, 12.276], [-2.321, 6.207, 12.28], [-4.22, 8.764, 12.279], [-6.117, -2.559, 12.28], [-2.955, 11.686, 12.276], [-10.758, -4.016, 11.006], [-7.593, -3.651, 11.006], [-9.491, -1.096, 11.006], [-11.39, 1.46, 11.003], [-6.328, -0.73, 11.007], [-8.224, 1.826, 11.003], [-10.124, 4.384, 10.999], [-3.166, -0.364, 11.006], [-5.061, 2.193, 11.006], [-6.958, 4.75, 11.003], [-8.858, 7.309, 11.002], [-0.003, 0.002, 11.002], [-1.9, 2.559, 11.007], [-3.796, 5.115, 11.007], [-5.695, 7.673, 11.006], [-0.634, 5.48, 11.007], [-2.533, 8.036, 11.006], [-4.431, 10.594, 11.006], [-1.268, 10.959, 11.002], [-0.211, 1.826, 9.735], [-9.069, -4.749, 9.735], [-10.967, -2.192, 9.735], [-0.844, 7.306, 9.735], [-7.803, -1.826, 9.735], [-9.702, 0.731, 9.735], [-11.6, 3.288, 9.735], [-4.64, -1.461, 9.735], [-6.538, 1.096, 9.735], [-8.436, 3.653, 9.735], [-10.334, 6.21, 9.735], [-1.476, 12.785, 9.735], [-3.374, 1.461, 9.735], [-5.272, 4.018, 9.735], [-7.171, 6.575, 9.735], [-2.109, 4.384, 9.735], [-4.007, 6.941, 9.735], [-5.905, 9.498, 9.735], [-2.742, 9.863, 9.735], [-0.422, 3.653, 8.695], [-9.28, -2.922, 8.695], [-11.178, -0.365, 8.695], [-1.054, 9.132, 8.695], [-8.014, 0.0, 8.695], [-9.912, 2.557, 8.695], [-11.81, 5.114, 8.695], [-4.851, 0.365, 8.695], [-6.749, 2.922, 8.695], [-8.647, 5.479, 8.695], [-10.545, -5.845, 8.695], [-1.687, 0.731, 8.695], [-3.585, 3.288, 8.695], [-5.483, 5.845, 8.695], [-7.382, 8.402, 8.695], [-2.32, 6.21, 8.695], [-4.218, 8.767, 8.695], [-6.116, -2.557, 8.695], [-2.953, 11.689, 8.695], [-10.756, -4.018, 7.0], [-7.592, -3.653, 7.0], [-9.491, -1.096, 7.0], [-11.389, 1.461, 7.0], [-6.327, -0.731, 7.0], [-8.225, 1.826, 7.0], [-10.123, 4.384, 7.0], [-3.164, -0.365, 7.0], [-5.062, 2.192, 7.0], [-6.96, 4.749, 7.0], [-8.858, 7.306, 7.0], [0.0, 0.0, 7.0], [-1.898, 2.557, 7.0], [-3.796, 5.114, 7.0], [-5.694, 7.671, 7.0], [-0.633, 5.479, 7.0], [-2.531, 8.036, 7.0], [-4.429, 10.594, 7.0], [-1.265, 10.959, 7.0]]}, "structure_after_dft": {"cell_A": [[0.0, 13.881, 0.0], [-12.021, -6.941, 0.0], [0.0, 0.0, 30.768]], "symbols": ["In", "In", "Se", "Se", "In", "In", "Se", "Se", "In", "In", "Se", "Se", "In", "In", "Se", "Se", "In", "In", "Se", "Se", "In", "In", "Se", "Se", "In", "In", "Se", "Se", "In", "In", "Se", "Se", "In", "In", "Se", "Se", "In", "In", "Se", "Se", "In", "In", "Se", "Se", "In", "In", "Se", "Se", "Cl", "Cl", "Cl", "Cl", "Cl", "Cl", "Cl", "Cl", "Cl", "Cl", "Cl", "Cl", "Cl", "Cl", "Cl", "Cl", "Cl", "Cl", "Cl", "Ti", "Ti", "Ti", "Ti", "Ti", "Ti", "Ti", "Ti", "Ti", "Ti", "Ti", "Ti", "Ti", "Ti", "Ti", "Ti", "Ti", "Ti", "Ti", "C", "C", "C", "C", "C", "C", "C", "C", "C", "C", "C", "C", "C", "C", "C", "C", "C", "C", "C", "Ti", "Ti", "Ti", "Ti", "Ti", "Ti", "Ti", "Ti", "Ti", "Ti", "Ti", "Ti", "Ti", "Ti", "Ti", "Ti", "Ti", "Ti", "Ti", "C", "C", "C", "C", "C", "C", "C", "C", "C", "C", "C", "C", "C", "C", "C", "C", "C", "C", "C", "Ti", "Ti", "Ti", "Ti", "Ti", "Ti", "Ti", "Ti", "Ti", "Ti", "Ti", "Ti", "Ti", "Ti", "Ti", "Ti", "Ti", "Ti", "Ti", "Cl", "Cl", "Cl", "Cl", "Cl", "Cl", "Cl", "Cl", "Cl", "Cl", "Cl", "Cl", "Cl", "Cl", "Cl", "Cl", "Cl", "Cl", "Cl"], "positions_A": [[-12.135, 5.444, 22.466], [-12.14, 5.448, 19.684], [-12.133, 7.76, 23.735], [-12.132, 7.765, 18.411], [-8.119, 5.442, 22.465], [-8.112, 5.442, 19.683], [-8.121, 7.757, 23.736], [-8.114, 7.758, 18.41], [-10.126, 8.914, 22.463], [-10.122, 8.918, 19.679], [-10.128, 11.226, 23.739], [-10.127, 11.225, 18.392], [-12.132, 12.377, 22.459], [-12.134, 12.373, 19.673], [-12.135, 14.691, 23.736], [-12.139, 14.689, 18.404], [-6.116, 8.914, 22.461], [-6.11, 8.918, 19.676], [-6.121, 11.225, 23.741], [-6.12, 11.225, 18.388], [-8.123, 12.377, 22.461], [-8.123, 12.372, 19.675], [-8.123, 14.691, 23.738], [-8.125, 14.685, 18.404], [-10.129, 15.845, 22.465], [-10.131, 15.837, 19.682], [-10.128, 18.164, 23.732], [-10.128, 18.163, 18.432], [-2.116, 8.911, 22.462], [-2.119, 8.91, 19.677], [-2.118, 11.225, 23.736], [-2.122, 11.23, 18.409], [-4.122, 12.384, 22.461], [-4.127, 12.387, 19.676], [-4.116, 14.695, 23.739], [-4.119, 14.697, 18.392], [-6.12, 15.849, 22.462], [-6.12, 15.845, 19.677], [-6.115, 18.163, 23.736], [-6.112, 18.16, 18.406], [-2.117, 15.854, 22.459], [-2.122, 15.86, 19.674], [-2.114, 18.166, 23.738], [-2.114, 18.166, 18.386], [-4.114, 19.323, 22.459], [-4.109, 19.324, 19.673], [-4.117, 21.634, 23.739], [-4.116, 21.635, 18.392], [-10.759, -4.025, 14.987], [-7.597, -3.656, 14.992], [-9.489, -1.09, 14.99], [-11.38, 1.469, 14.973], [-6.326, -0.727, 14.994], [-8.226, 1.838, 14.973], [-10.123, 4.386, 14.954], [-3.157, -0.371, 14.987], [-5.064, 2.196, 14.99], [-6.969, 4.754, 14.972], [-8.867, 7.3, 14.968], [0.002, -0.01, 14.968], [-1.897, 2.551, 14.993], [-3.8, 5.116, 14.996], [-5.701, 7.67, 14.988], [-0.629, 5.482, 14.996], [-2.524, 8.038, 14.99], [-4.424, 10.591, 14.993], [-1.254, 10.956, 14.969], [-0.211, 1.826, 13.289], [-9.07, -4.749, 13.289], [-10.967, -2.191, 13.295], [-0.842, 7.306, 13.292], [-7.803, -1.825, 13.295], [-9.7, 0.732, 13.286], [-11.598, 3.288, 13.278], [-4.639, -1.462, 13.295], [-6.537, 1.097, 13.291], [-8.436, 3.654, 13.278], [-10.335, 6.21, 13.276], [-1.475, 12.784, 13.284], [-3.374, 1.461, 13.294], [-5.273, 4.019, 13.292], [-7.172, 6.576, 13.285], [-2.109, 4.384, 13.298], [-4.008, 6.941, 13.295], [-5.906, 9.498, 13.295], [-2.741, 9.862, 13.29], [-0.422, 3.655, 12.274], [-9.28, -2.92, 12.274], [-11.178, -0.366, 12.272], [-1.056, 9.13, 12.267], [-8.012, -0.0, 12.272], [-9.911, 2.556, 12.262], [-11.812, 5.114, 12.26], [-4.849, 0.365, 12.274], [-6.745, 2.922, 12.268], [-8.646, 5.481, 12.261], [-10.546, -5.842, 12.266], [-1.688, 0.732, 12.27], [-3.584, 3.288, 12.275], [-5.482, 5.846, 12.271], [-7.382, 8.404, 12.27], [-2.32, 6.209, 12.275], [-4.219, 8.766, 12.274], [-6.116, -2.557, 12.275], [-2.954, 11.688, 12.27], [-10.756, -4.016, 11.006], [-7.592, -3.652, 11.007], [-9.49, -1.096, 11.007], [-11.389, 1.459, 11.004], [-6.326, -0.731, 11.008], [-8.223, 1.825, 11.004], [-10.123, 4.383, 11.0], [-3.165, -0.365, 11.006], [-5.06, 2.192, 11.007], [-6.957, 4.749, 11.003], [-8.857, 7.308, 11.003], [-0.001, 0.002, 11.002], [-1.899, 2.558, 11.008], [-3.795, 5.114, 11.008], [-5.693, 7.672, 11.007], [-0.633, 5.479, 11.008], [-2.532, 8.035, 11.007], [-4.43, 10.593, 11.007], [-1.267, 10.958, 11.003], [-0.211, 1.826, 9.74], [-9.069, -4.749, 9.74], [-10.967, -2.192, 9.74], [-0.844, 7.306, 9.74], [-7.803, -1.826, 9.74], [-9.702, 0.731, 9.74], [-11.6, 3.288, 9.74], [-4.64, -1.461, 9.74], [-6.538, 1.096, 9.74], [-8.436, 3.653, 9.74], [-10.334, 6.21, 9.74], [-1.476, 12.785, 9.74], [-3.374, 1.461, 9.74], [-5.272, 4.018, 9.74], [-7.171, 6.575, 9.74], [-2.109, 4.384, 9.74], [-4.007, 6.941, 9.74], [-5.905, 9.498, 9.74], [-2.742, 9.863, 9.74], [-0.422, 3.653, 8.722], [-9.28, -2.922, 8.722], [-11.178, -0.365, 8.722], [-1.054, 9.132, 8.722], [-8.014, 0.0, 8.722], [-9.912, 2.557, 8.722], [-11.81, 5.114, 8.722], [-4.851, 0.365, 8.722], [-6.749, 2.922, 8.722], [-8.647, 5.479, 8.722], [-10.545, -5.845, 8.722], [-1.687, 0.731, 8.722], [-3.585, 3.288, 8.722], [-5.483, 5.845, 8.722], [-7.382, 8.402, 8.722], [-2.32, 6.21, 8.722], [-4.218, 8.767, 8.722], [-6.116, -2.557, 8.722], [-2.953, 11.689, 8.722], [-10.756, -4.018, 7.027], [-7.592, -3.653, 7.027], [-9.491, -1.096, 7.027], [-11.389, 1.461, 7.027], [-6.327, -0.731, 7.027], [-8.225, 1.826, 7.027], [-10.123, 4.384, 7.027], [-3.164, -0.365, 7.027], [-5.062, 2.192, 7.027], [-6.96, 4.749, 7.027], [-8.858, 7.306, 7.027], [0.0, 0.0, 7.027], [-1.898, 2.557, 7.027], [-3.796, 5.114, 7.027], [-5.694, 7.671, 7.027], [-0.633, 5.479, 7.027], [-2.531, 8.036, 7.027], [-4.429, 10.594, 7.027], [-1.265, 10.959, 7.027]]}}], "run_times": ["starting structure from the learned potential PET-MAD (181 atoms): 35 s on 16 vCPUs (AMD EPYC).", "r²SCAN+rVV10 relaxation in our DFT code (181 atoms): 1,030 s on 60 vCPUs (AMD EPYC).", "r²SCAN+rVV10 single point in our DFT code (181 atoms): 314 s on 60 vCPUs (AMD EPYC).", "r²SCAN+rVV10 single points on the whole and its two parts in our DFT code (181 atoms): 262 s on 60 vCPUs (AMD EPYC)."]}